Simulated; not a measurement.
{"formula": "Sc4TiN5", "space_group": "I4/mmm", "property": "surface energy and work function", "of": {"face": "(1 0 1)", "termination": "half a plane of N, with Sc at 0.30 Å, N at 0.62 Å, Sc at 0.94 Å, N at 1.26 Å and Ti at 1.56 Å beneath it as cut"}, "method": {"name": "r²SCAN on a slab", "program": "dft", "known_error": "In our r²SCAN tests, work functions were 0.2 eV too low on average and up to 0.7 (37 faces of 16 crystals), and five elements' mean surface energies within 21% of measurement; compounds' are untested."}, "notes": ["The surface stress is rough: in our test on one face of a metal, it went from 0.8 to 1.9 N/m with the mesh and the thickness.", "The cut leaves half of one plane on each side, and a face that ends in a whole plane can have very different values.", "The cut breaks 28.4 Sc–Sc (3.14 to 3.16 Å), 25.6 Sc–N (2.17 to 2.22 Å), 11.4 Sc–Ti (3.10 Å), 5.7 Ti–N (2.22 Å) and 2.8 Ti–Ti (3.14 Å) bonds per nm², for the two new faces together.", "The slab is bare and stoichiometric. A learned potential (PET-OMat) chose its cut and starting positions, from which r²SCAN relaxed it. A reconstruction may have been missed, and no other thickness was tried."], "values": {"surface_energy_J_per_m2": 3.03, "work_function_eV": 3.08, "tensile_surface_stress_averaged_over_directions_N_per_m": -0.2, "outer_atoms_move_out_from_slab_middle_A": {"N": -0.25}}, "structure": {"cell": {"a": 3.143, "c": 22.159}, "sites": [["Sc", "4e", 0, 0, 0.1994], ["Sc", "4e", 0, 0, 0.4021], ["Ti", "2a", 0, 0, 0], ["N", "2b", 0, 0, 0.5], ["N", "4e", 0, 0, 0.0952], ["N", "4e", 0, 0, 0.3009]], "relaxed_in": "r²SCAN", "starting_structure": "a calculated one from the Alexandria database", "slab": {"atoms": 80, "thickness_A": 12.4, "surface_cell": {"a": 3.14, "b": 22.38, "gamma": 90.0}}}, "ground_state": {"method": "r²SCAN", "program": "dft", "energy_above_hull_meV_per_atom": 15, "magnetic_order": "none"}, "notes_on_the_results": {"notes": ["Another cut of this face gives 3.04 J/m², as the mean of its two sides.", "Another cut of this face gives 2.96 J/m², as the mean of its two sides."]}, "run_times": {"this_property": ["The learned potential PET-OMat, first guess at the structure, which DFT may not use (10 atoms): 10 s on 4 vCPUs (AMD EPYC).", "The learned potential PET-OMat, screening and relaxations of candidate slabs, 3 runs (at most 112 atoms): from 34 s (1 face) to 2.5 min (14 faces) on 16 vCPUs, summing to 4.2 min.", "r²SCAN relaxation in a fixed cell (10 atoms, 144 k-points, cell with vacuum, 5 steps): 9 s on 4 vCPUs (AMD EPYC 9R45).", "r²SCAN single point, 3 runs (10 atoms): from 21 s (324 k-points, cell with vacuum) to 76 s (1,944 k-points) on 4 vCPUs, summing to 2.7 min.", "r²SCAN relaxation in a fixed cell, 5 runs (cell with vacuum): from 38 s (50 atoms, 36 k-points, 6 steps) to 6.9 min (80 atoms, 24 k-points, 7 steps) on 16 vCPUs, summing to 19 min.", "r²SCAN single point (50 atoms, 65 k-points, cell with vacuum): 2.7 min on 4 vCPUs (Intel Xeon 6975P-C).", "r²SCAN single point, 7 runs: from 34 s (10 atoms, 1,890 k-points) to 7.7 min (80 atoms, 45 k-points, cell with vacuum) on 16 vCPUs, summing to 21 min.", "Together these used 12 vCPU-hours.", "These runs were for 6 cuts of its faces together."]}}